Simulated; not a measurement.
{"formula": "Ba2GeP2", "space_group": "P2_1/c", "property": "point defect", "of": {"defect": "Se on P's site", "site": ["P", "4e", 0.2369, 0.5988, 0.6582]}, "method": {"name": "r²SCAN+rVV10 supercell at one k-point, searched from several starting structures in PBEsol, corrected for its size, and set against HSE06's band edges", "program": "VASP 6.6.1, with our DFT code for the band edges and the permittivity, and pydefect 0.10.1 for the correction"}, "notes": ["Charges from +3 to −1 were calculated, in a supercell of 60 atoms whose images lie 9.5 Å apart. There, at one mean-value k-point, away from Γ, VASP relaxed 16 defect structures with PBEsol, and then, with r²SCAN+rVV10, the best at each charge that the defect held. A relaxation stops, often at its first step in the second functional, once it is predicted to gain under 4 meV more in the first or 8 meV in the second, and that gain is counted. One that runs out of steps may have up to 50 meV left. The size correction (after Kumagai and Oba) uses a static permittivity of 14.8 to 19.2 by axis. Of two sites it is on the one that is lowest at a charge of +1, by 0.00 eV in PBEsol. Its other charges were started only there, and on another site its levels may differ.", "Only the nearest neighbours are listed, so longer bonds may be left out."], "caution": "Some of these results are doubtful; see the notes after them.", "values": {"host_band_gap_eV": 0.94, "stable_charges": null, "transition_levels": [{"charges": "+1/0", "above_valence_band_eV": null, "below_conduction_band_eV": null}, {"charges": "0/-1", "above_valence_band_eV": null, "below_conduction_band_eV": null}], "formation_energy_with_fermi_level_at_valence_band_top_eV": {"+1": 0.65, "0": null, "-1": 2.23}, "formation_energy_with_fermi_level_in_mid_gap_eV": null, "growth_for_these_energies": {"favours_the_defect": "most", "chemical_potentials_from_elements_at_0_K_eV": {"Se": -2.86, "P": -0.74}, "in_equilibrium_with": ["elemental Ge", "solid BaSe from the Materials Project"]}, "unpaired_electrons": {"+1": 0, "0": 1, "-1": 0}}, "structure": {"cell": {"a": 8.561, "b": 9.536, "c": 7.493, "beta": 105.97}, "sites": [["Ba", "4e", 0.0077, 0.1427, 0.2611], ["Ba", "4e", 0.4805, 0.6628, 0.0993], ["Ge", "4e", 0.357, 0.0296, 0.9737], ["P", "4e", 0.2369, 0.5988, 0.6582], ["P", "4e", 0.2446, 0.096, 0.6726]], "relaxed_in": "r²SCAN+rVV10", "starting_structure": "a calculated one from the Materials Project"}, "ground_state": {"method": "r²SCAN+rVV10", "program": "our DFT code", "energy_above_hull_meV_per_atom": 0, "magnetic_order": "none"}, "notes_on_the_results": {"notes": ["Aligned by the mean electrostatic potential, HSE06's valence-band top lies 0.19 eV below r²SCAN+rVV10's, and its conduction-band bottom 0.10 eV above r²SCAN+rVV10's, whose gap is 0.65 eV with the supercell's settings. Unless it is said below, a deep level stays put while those edges move, so its depth changes by that edge's shift.", "At a charge of +1, it has 1 Ge at 2.48 Å, where P had 1 Ge at 2.29 Å. At a charge of −1, it has 6 Ba at 3.10 to 3.70 Å and 1 Ge at 3.17 Å, where P had 1 Ge at 2.29 Å and 4 Ba at 3.20 to 3.60 Å, and lies 0.7 Å off the site. At a charge of 0 the defect has the localised electron. 18% of its orbital is on one Ge, with 18% on another Ge and 6% on one P nearby. The first Ge's 2 bonds to P, of 2.27 Å, lengthen by 0.05 Å, and its bond to Ge, of 2.46 Å, lengthens by 0.11 Å.", "The following capture's numbers are only for information, and aren't settled, since the energy of one of its two charges isn't. At a charge of 0 the defect can capture a hole from the valence-band top, which frees 0.71 eV. The atoms then move, by 3.6 amu^½ Å in mass-weighted distance, and give 0.26 eV to phonons, so the emission peaks at 0.45 eV. Of that relaxation, 0.05 eV is the correction for the cell's size, mostly for the ions' polarisation beyond it. The motion and its forces are only those within the cell. By the forces that set off that motion, the phonons' mean energy is 22 meV, and so the Huang–Rhys factor is 12. That makes the band 0.18 eV wide at half its height in the cold, and 0.28 eV at 300 K. The two states' parabolas cross 0.19 eV up, which is the classical barrier to capture without light. Any error in HSE06's gap passes into these energies.", "At a charge of 0 the electron is loosely trapped. In our tests such ones came out up to 1.1 eV deeper than in HSE06, so that charge's energy and levels aren't settled. That charge may be the lowest in mid-gap, so the energy there isn't settled.", "These numbers aren't settled, and are only for information. The charges that came out stable are +1, 0 and −1. With the Fermi level at the valence-band top, the formation energy came out at 1.36 eV at a charge of 0. A localised carrier's energy is from an orbital of the distorted cell without it, and moves with its band edge from r²SCAN to HSE06. Counted from the valence-band top, the runs put the level (+1/0) at 0.71 eV and the level (0/−1) at 0.87 eV. In mid-gap the formation energy came out at 1.12 eV.", "The remaining notes are on the crystal's structure and ground state.", "At its size, the gap in r²SCAN+rVV10 is typically 20 to 40% too narrow, by our tests, and can be under half the real one."], "on_the_method": {"known_error": "Twenty donors' levels were 0.15 eV from measured ones on average, but the seven deeper than 0.1 eV were 0.4 off and the worst 1.4; formation energies were 0.5 eV off for Schottky and Frenkel pairs, nearly all in halides, and a like calculation of neutral oxygen vacancies was 0.8 eV off."}}, "run_times": {"this_property": ["Our DFT code, r²SCAN single point (20 atoms, 20 k-points): 18 s on 4 vCPUs (AMD EPYC).", "Our DFT code, r²SCAN single point (20 atoms, 72 k-points): 11 s on 16 vCPUs (AMD EPYC).", "Our DFT code, r²SCAN single point with band energies, 5 runs (20 atoms): from 12 s (36 k-points, bands at 4 k-points) to 28 s (40 k-points, bands at 103 k-points) on 16 vCPUs, summing to 95 s.", "Our DFT code, HSE06 single point with band energies (20 atoms, 36 k-points, bands at 2 k-points): 4.2 min on 32 vCPUs (Intel Xeon).", "Our DFT code, r²SCAN DFPT Γ-point phonons, permittivity and Born charges with their ground state (20 atoms, 40 k-points, further k-points of its own for the field's response): 3.3 min on 16 vCPUs (Intel Xeon).", "pydefect, finite-size charge corrections, 31 runs: 2 to 4 s each on 4 vCPUs, summing to 75 s.", "Its runs, timed or not, include those on the perfect crystal, and any on an element, but not those behind its hull of competing phases."]}}